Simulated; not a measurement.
{"formula": "Ca2SnO4", "space_group": "Pbam", "property": "phonon-limited carrier mobility", "of": {"carriers": "holes"}, "method": {"name": "An attempt at the iterated Boltzmann equation with all phonons and electron–phonon matrix elements in PBEsol at the structure given, dipoles and quadrupoles included, on bands that our own script fitted to HSE06's, without spin–orbit coupling", "program": "ABINIT 10.8.3, and our DFT code for HSE06's bands"}, "notes": ["The remaining notes are on the crystal's structure and ground state.", "The gap in r²SCAN is typically 20 to 30% too narrow, by our tests."], "caution": "Some of these results are doubtful; see the notes after them.", "structure": {"cell": {"a": 5.745, "b": 9.714, "c": 3.266}, "sites": [["Ca", "4g", 0.0703, 0.3183, 0], ["Sn", "2b", 0, 0, 0.5], ["O", "4g", 0.2274, 0.0484, 0], ["O", "4h", 0.1356, 0.8072, 0.5]], "relaxed_in": "r²SCAN", "starting_structure": "a measured one from the Crystallography Open Database"}, "values": {"drift_mobility_300K_cm2_per_V_s": null}, "ground_state": {"method": "r²SCAN", "program": "our DFT code", "energy_above_hull_meV_per_atom": 0, "magnetic_order": "none"}, "notes_on_the_results": {"notes": ["No value is given, since our fit of PBEsol's bands to HSE06's misses some of HSE06's levels near the edge by too much. The valleys that are named are PBEsol's, so their places and number may be wrong, above all if it inverts the bands.", "The run's numbers follow all the same, and may be far off. Its mobility at 300 K came out at 3.9 cm²/(V s) as a mean over directions, with 3.3 along a, 6.2 along b and 2.3 along c.", "Of the holes, 86% lie in one valley at the zone-boundary point k = (0, 0, 0.5) in the cell's reciprocal vectors and 14% in one valley at Γ (74 meV further from the gap). HSE06 can misplace one valley against another by 0.1 eV, which could change the mobility severalfold.", "Averaged over the holes at 300 K, their conductivity mass is 2.62 mₑ as a mean over directions and their density-of-states mass, for all the valleys together, 4.16 mₑ. The mobility and that conductivity mass imply that they lose their momentum every 5.9 fs.", "With PBEsol's gap widened by 1.65 eV to HSE06's, the electronic permittivity is 3.6 and the static one 12.7 as a mean over directions. The difference between their inverses, 0.2, and the polar phonons' energy set how strongly those of long wavelength scatter. The highest phonon has 81 meV. At shorter wavelengths the scattering keeps more of PBEsol's own screening.", "With a third as many wavevectors for the carriers, the mobility is 6% lower.", "The holes are so heavy that they may be trapped as polarons and hop. Their mobility would then be far lower than this."], "on_the_method": {"known_error": "It leaves out defects, dopants, polarons and two-phonon scattering, and our tests, in which ten mobilities came out 0.7 to 3.2 times those measured, had no run that failed a check, as this one did."}}, "run_times": {"this_property": ["ABINIT, PBEsol search for band valleys with its ground state (14 atoms): 16 min on 32 vCPUs (Intel Xeon).", "ABINIT, PBEsol DFPT electron–phonon coupling with its ground state and iterative Boltzmann mobilities (14 atoms, 30-point q-mesh, k-meshes up to 12×10×14 near the band edge): 5.2 h on 60 vCPUs (Intel Xeon)."]}}